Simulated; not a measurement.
{"formula": "Y2ScGa6", "space_group": "P6/mmm", "property": "plasma frequency and Fermi velocity", "method": {"name": "r²SCAN", "program": "The DFT code and BoltzTraP2 26.3.1", "known_error": "In our tests on 28 metals, its plasma frequencies missed the measured ones by 13% in the median and were mostly too high, most of all in the magnets Fe and FeSn, at 1.7 and 2.6 times the measured."}, "notes": ["BoltzTraP2 interpolated the bands from 629 irreducible k-points. The sums over the Fermi surface are at 300 K, without spin–orbit coupling. The plasma frequency is Drude's, unscreened. All electrons are taken to have one mean free path λ, which isn't calculated. Correlations that make electrons heavier are left out."], "values": {"plasma_frequency_eV": 4.62, "rms_fermi_velocity_1e5_m_per_s": 6.56, "resistivity_times_mean_free_path_1e-16_ohm_m2": 15.7, "lowest_plasma_frequency_eV": 4.06, "highest_plasma_frequency_eV": 4.87, "resistivity_times_mean_free_path_along_best_axis_1e-16_ohm_m2": 14.6, "resistivity_times_mean_free_path_along_worst_axis_1e-16_ohm_m2": 18.6}, "structure": {"cell": {"a": 7.192, "c": 4.038}, "sites": [["Y", "2c", "1/3", "2/3", 0], ["Sc", "1a", 0, 0, 0], ["Ga", "6k", 0.3311, 0, 0.5]], "relaxed_in": "r²SCAN", "starting_structure": "a calculated one from the Alexandria database"}, "ground_state": {"method": "r²SCAN", "program": "dft", "energy_above_hull_meV_per_atom": 28, "magnetic_order": "none"}, "notes_on_the_results": {"notes": ["The plasma frequency is 4.87 eV in the ab plane and 4.06 along c, with a root mean square of 4.62. On their own k-mesh, these sums have 0.38 states per eV and atom at the Fermi level.", "The resistivity times λ is 14.6 × 10⁻¹⁶ Ω m² in the ab plane and 18.6 along c, with a harmonic mean of 15.7."]}, "run_times": {"this_property": ["r²SCAN single point with band energies, 2 runs (9 atoms, 360 k-points): 17 s (bands at 56 k-points) and 21 s (bands at 108 k-points) on 4 vCPUs (AMD EPYC).", "r²SCAN single point with band energies, 5 runs (9 atoms, 360 k-points): from 5 s (bands at 252 k-points) to 15 s (bands at 629 k-points) on 16 vCPUs (AMD EPYC), summing to 53 s.", "BoltzTraP2, band interpolation and Boltzmann transport, 4 runs (9 atoms, 6 bands): from 7 s (252 irreducible k-points) to 10 s (629 irreducible k-points) on 4 vCPUs (AMD EPYC), summing to 34 s.", "Together these used 19 vCPU-minutes."]}}